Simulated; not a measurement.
{"material": "amorphous La₀.₆Zr₀.₄O₁.₇ on Si", "family": "amorphous insulators on silicon, germanium and other cubic channels", "design": {"channel": "Si", "host": "La", "guest": "Zr", "share": 0.4, "nitrogen": 0}, "what": "one periodic stack of amorphous La₀.₆Zr₀.₄O₁.₇ and Si(001), with two interfaces", "formula": "La24Zr16O84Si88", "method": "A stack is periodic, with two abrupt interfaces on Si(001), and has no native oxide, interlayer, hydrogen or fixed charge. The insulator has just enough extra anions to take the electrons of the faces' cut bonds. The insulator was melted and quenched between the faces by the learned potential PET-MAD, with every mass set to 25 u, under restraints that keep the channel whole, its back bonds free of anions, the anions apart and the film unpolarised. Then r²SCAN relaxed it for up to about eight steps at one k-point, with the channel's inner planes held, and lined up the two sides by the potentials at their atoms. The insulator's edges are medians over 6 cells of the glass alone, which PET-MAD quenched and r²SCAN relaxed. They are from PBE0 with 1/ε∞ of exact exchange, in one snapshot of PET-MAD's zero-point and 300 K vibrations. The channel's edges are HSE06's at r²SCAN's lattice, with the valence edge raised as spin–orbit coupling raises r²SCAN's. The code is our DFT code, but for the channel's lattice and spin–orbit shift and the glass's ε∞, which are VASP's.", "check_against_measurements": {"summary": "This method failed its check, against internal photoemission from one group on 12 channels and photoemission from seven groups on silicon. Between channels, a change in the insulator's conduction edge over the channel's valence edge was 0.68 eV off (root mean square), where 0.5 was allowed and predicting no change gives 0.70. A change of insulator was 0.69 eV off for electrons, against 0.64, and 0.87 for holes, against 0.92. Without silica, both were about twice as far off as predicting no change. Against internal photoemission, the conduction edges of insulators other than silica lay 0.5 eV too low on silicon, on average, and 0.5 eV too high on germanium. Barriers for holes were 0.7 eV too high on average, and Al₂O₃'s and HfO₂'s on silicon 0.9 to 2.3 eV too high. Nine of the alloy channels weren't compared, SiGe among them. The channel's gap, which the barrier for electrons subtracts, is unchecked, as are the density, the permittivity and the bonds.", "properties": {}}, "caveats": ["The potential feels no long-range field, and it sets where the ions near the interface end up, and so the interface's dipole. Melting eight pairs again in r²SCAN moved their mean barriers by up to 0.7 eV, and the standard errors leave that out.", "A stack has a gap if r²SCAN gives it over 0.3 eV at its one k-point. The others are averaged in, and the mean is unsound if they are the majority.", "By our own rule, a cell is partly crystallised if its cations' strongest Bragg peak is over half a perfect crystal's. Glassy ones have 0.15 to 0.4 of it, and some lie between.", "The hybrid's gaps of these glasses can miss those of real films by about 2 eV either way. Silica's is 9.9 eV against a measured 8.9 (Afanas'ev and Stesmans, 2000)."], "against_photoemission": "This very pair wasn't compared. In the check's AlLaO₃ on Si, the insulator's conduction edge over the channel's valence edge is within 0.1 eV of one group's measured value, and the barrier for holes is 0.36 eV above what follows from that group's gap of the insulator. In the check's LaLuO₃ on Si, the insulator's conduction edge over the channel's valence edge is 0.12 eV below one group's measured value, and the barrier for holes is 0.21 eV above what follows from that group's gap of the insulator. In the check's LaScO₃ on Si, the insulator's conduction edge over the channel's valence edge is 0.18 eV below one group's measured value, and the barrier for holes is within 0.1 eV of what follows from that group's gap of the insulator. This design may miss by another amount.", "this_stack": {"electron_barrier_ev": 1.587, "hole_barrier_ev": 2.844, "r2scan_gap_at_one_k_point_ev": 1.265}, "mean_of_all_stacks": {"electron_barrier_ev": 1.835, "hole_barrier_ev": 2.598, "percent_with_a_gap": 100.0}, "partly_crystallised": false, "strongest_bragg_peak_of_the_cations": 0.354, "mean_atom_of_the_channel_faces": {"bonds_to_insulator_anions": 2.0, "bonds_to_insulator_cations": 0.0, "bonds_along_the_face": 0.0, "share_with_under_four_bonds": 0.0}, "largest_force_left_ev_angstrom": 0.202, "quench_ps": 13.8, "structure_from_learned_potential": {"lattice_angstrom": [[10.88, 0.0, 0.0], [0.0, 10.88, 0.0], [0.0, 0.0, 32.271]], "sites_fractional": [["Si", 0.0173, 0.02, 0.4165], ["Si", 0.2319, 0.225, 0.4211], ["Si", 0.0293, 0.5092, 0.4211], ["Si", 0.2271, 0.725, 0.4263], ["Si", 0.5226, 0.0094, 0.4246], ["Si", 0.7111, 0.2367, 0.4224], ["Si", 0.521, 0.5212, 0.4243], ["Si", 0.7403, 0.726, 0.419], ["Si", 0.1335, 0.3713, 0.3784], ["Si", 0.375, 0.1132, 0.3813], ["Si", 0.1277, 0.8693, 0.381], ["Si", 0.376, 0.6281, 0.3832], ["Si", 0.6146, 0.3765, 0.3789], ["Si", 0.8681, 0.1325, 0.3801], ["Si", 0.6297, 0.8735, 0.381], ["Si", 0.8806, 0.615, 0.3788], ["Si", 0.9983, 0.253, 0.3373], ["Si", 0.2499, 0.9948, 0.3377], ["Si", 0.9993, 0.7492, 0.3377], ["Si", 0.2557, 0.502, 0.338], ["Si", 0.4933, 0.2461, 0.3378], ["Si", 0.7507, 0.0003, 0.3377], ["Si", 0.4988, 0.7518, 0.3388], ["Si", 0.749, 0.4957, 0.3372], ["Si", 0.125, 0.125, 0.295], ["Si", 0.375, 0.375, 0.295], ["Si", 0.125, 0.625, 0.295], ["Si", 0.375, 0.875, 0.295], ["Si", 0.625, 0.125, 0.295], ["Si", 0.875, 0.375, 0.295], ["Si", 0.625, 0.625, 0.295], ["Si", 0.875, 0.875, 0.295], ["Si", 0.0, 0.0, 0.2528], ["Si", 0.25, 0.25, 0.2528], ["Si", 0.0, 0.5, 0.2528], ["Si", 0.25, 0.75, 0.2528], ["Si", 0.5, 0.0, 0.2528], ["Si", 0.75, 0.25, 0.2528], ["Si", 0.5, 0.5, 0.2528], ["Si", 0.75, 0.75, 0.2528], ["Si", 0.125, 0.375, 0.2107], ["Si", 0.375, 0.125, 0.2107], ["Si", 0.125, 0.875, 0.2107], ["Si", 0.375, 0.625, 0.2107], ["Si", 0.625, 0.375, 0.2107], ["Si", 0.875, 0.125, 0.2107], ["Si", 0.625, 0.875, 0.2107], ["Si", 0.875, 0.625, 0.2107], ["Si", 0.0, 0.25, 0.1686], ["Si", 0.25, 0.0, 0.1686], ["Si", 0.0, 0.75, 0.1686], ["Si", 0.25, 0.5, 0.1686], ["Si", 0.5, 0.25, 0.1686], ["Si", 0.75, 0.0, 0.1686], ["Si", 0.5, 0.75, 0.1686], ["Si", 0.75, 0.5, 0.1686], ["Si", 0.125, 0.125, 0.1264], ["Si", 0.375, 0.375, 0.1264], ["Si", 0.125, 0.625, 0.1264], ["Si", 0.375, 0.875, 0.1264], ["Si", 0.625, 0.125, 0.1264], ["Si", 0.875, 0.375, 0.1264], ["Si", 0.625, 0.625, 0.1264], ["Si", 0.875, 0.875, 0.1264], ["Si", 0.9998, 0.0003, 0.0829], ["Si", 0.2479, 0.2531, 0.082], ["Si", 0.9953, 0.5048, 0.0816], ["Si", 0.2469, 0.7536, 0.0861], ["Si", 0.4995, 0.0041, 0.0849], ["Si", 0.7509, 0.2493, 0.085], ["Si", 0.499, 0.5016, 0.0846], ["Si", 0.754, 0.7485, 0.081], ["Si", 0.1195, 0.3783, 0.039], ["Si", 0.3848, 0.1347, 0.041], ["Si", 0.1309, 0.8775, 0.0415], ["Si", 0.3682, 0.6277, 0.045], ["Si", 0.6325, 0.3822, 0.044], ["Si", 0.8701, 0.1229, 0.0411], ["Si", 0.6259, 0.8823, 0.0428], ["Si", 0.8794, 0.6315, 0.0332], ["Si", 0.9735, 0.2657, 0.9989], ["Si", 0.282, 0.9843, 0.0029], ["Si", 0.036, 0.7452, 0.9925], ["Si", 0.2293, 0.5253, 0.9999], ["Si", 0.5301, 0.2475, 0.9997], ["Si", 0.7222, 0.0229, 0.9969], ["Si", 0.4825, 0.7691, 0.0061], ["Si", 0.7647, 0.4774, 0.9948], ["O", 0.2904, 0.0383, 0.5176], ["Zr", 0.0515, 0.3869, 0.5709], ["O", 0.3717, 0.6479, 0.9099], ["O", 0.0944, 0.2426, 0.5374], ["O", 0.0074, 0.1937, 0.956], ["O", 0.1762, 0.2039, 0.8854], ["La", 0.7152, 0.0502, 0.5821], ["O", 0.029, 0.833, 0.8146], ["O", 0.4857, 0.0604, 0.8895], ["O", 0.7579, 0.977, 0.9511], ["La", 0.359, 0.3102, 0.7736], ["La", 0.8576, 0.7884, 0.7727], ["O", 0.3833, 0.8751, 0.9877], ["O", 0.1406, 0.5907, 0.6645], ["O", 0.314, 0.3884, 0.8415], ["La", 0.3983, 0.8671, 0.9072], ["La", 0.3917, 0.2482, 0.8915], ["O", 0.479, 0.9606, 0.4701], ["La", 0.9107, 0.5776, 0.6784], ["O", 0.8013, 0.916, 0.7126], ["Zr", 0.8831, 0.8785, 0.509], ["O", 0.9569, 0.2268, 0.8058], ["O", 0.8762, 0.3749, 0.8797], ["O", 0.2757, 0.7678, 0.4721], ["O", 0.1408, 0.3067, 0.6198], ["O", 0.1239, 0.6188, 0.4361], ["O", 0.4784, 0.7239, 0.5363], ["O", 0.2905, 0.0835, 0.6209], ["O", 0.1562, 0.5295, 0.5585], ["O", 0.4543, 0.9381, 0.7867], ["La", 0.4335, 0.1823, 0.505], ["O", 0.1514, 0.3704, 0.777], ["O", 0.9744, 0.4432, 0.462], ["O", 0.6217, 0.1408, 0.771], ["O", 0.8585, 0.7011, 0.8821], ["O", 0.7169, 0.1416, 0.8492], ["O", 0.4216, 0.1741, 0.8223], ["Zr", 0.4235, 0.9296, 0.6193], ["O", 0.2369, 0.8701, 0.7329], ["La", 0.6777, 0.7185, 0.5761], ["La", 0.4011, 0.5207, 0.533], ["O", 0.0433, 0.8755, 0.541], ["O", 0.2909, 0.2743, 0.4633], ["O", 0.4226, 0.3251, 0.5575], ["La", 0.0862, 0.3694, 0.8473], ["O", 0.2007, 0.1298, 0.7638], ["Zr", 0.1885, 0.7633, 0.6863], ["O", 0.4675, 0.0387, 0.6719], ["O", 0.6938, 0.5517, 0.6335], ["O", 0.5118, 0.4709, 0.8872], ["La", 0.5071, 0.6081, 0.6729], ["La", 0.2239, 0.9358, 0.8022], ["O", 0.1321, 0.6293, 0.9818], ["La", 0.8932, 0.2324, 0.6655], ["Zr", 0.7682, 0.2355, 0.7928], ["Zr", 0.104, 0.0645, 0.9147], ["O", 0.8767, 0.0676, 0.5324], ["O", 0.8452, 0.2469, 0.7349], ["La", 0.2413, 0.0637, 0.6934], ["O", 0.6391, 0.6174, 0.4348], ["La", 0.8104, 0.2065, 0.9139], ["O", 0.3493, 0.7617, 0.8348], ["O", 0.7001, 0.6641, 0.8128], ["La", 0.0693, 0.7424, 0.8803], ["Zr", 0.9313, 0.9051, 0.6692], ["O", 0.5009, 0.0665, 0.577], ["La", 0.7353, 0.5296, 0.8715], ["Zr", 0.3518, 0.5706, 0.8531], ["Zr", 0.6394, 0.5418, 0.7655], ["Zr", 0.7447, 0.419, 0.5917], ["La", 0.1474, 0.0488, 0.5701], ["O", 0.0153, 0.8186, 0.9499], ["O", 0.003, 0.7608, 0.7097], ["O", 0.3105, 0.4671, 0.9629], ["O", 0.2969, 0.8619, 0.5735], ["O", 0.8744, 0.3833, 0.5426], ["O", 0.1137, 0.1307, 0.4332], ["O", 0.611, 0.1295, 0.4382], ["O", 0.4783, 0.4725, 0.4693], ["O", 0.1953, 0.9316, 0.8813], ["O", 0.6879, 0.5054, 0.9522], ["La", 0.5966, 0.9624, 0.7265], ["O", 0.9356, 0.0448, 0.8909], ["O", 0.951, 0.981, 0.4594], ["O", 0.8936, 0.7582, 0.6314], ["O", 0.0386, 0.3692, 0.6991], ["O", 0.4779, 0.577, 0.8046], ["O", 0.5273, 0.4658, 0.7234], ["O", 0.8793, 0.6846, 0.54], ["O", 0.7965, 0.5917, 0.736], ["O", 0.6333, 0.1435, 0.9853], ["O", 0.8637, 0.3641, 0.9821], ["O", 0.2983, 0.2771, 0.6961], ["Zr", 0.4824, 0.5265, 0.9444], ["O", 0.8086, 0.7577, 0.4624], ["La", 0.7782, 0.8906, 0.8848], ["O", 0.4971, 0.3198, 0.9572], ["Zr", 0.5306, 0.7696, 0.8059], ["O", 0.8771, 0.0431, 0.6306], ["O", 0.241, 0.0383, 0.9583], ["O", 0.1189, 0.8865, 0.6472], ["O", 0.6459, 0.5089, 0.5476], ["O", 0.7039, 0.4034, 0.8037], ["La", 0.0609, 0.7152, 0.5821], ["La", 0.7942, 0.5286, 0.4913], ["La", 0.9457, 0.2131, 0.4873], ["O", 0.5966, 0.8622, 0.6205], ["O", 0.7209, 0.8862, 0.5373], ["O", 0.6926, 0.9106, 0.7984], ["O", 0.3618, 0.7772, 0.6591], ["O", 0.1613, 0.5701, 0.8575], ["O", 0.028, 0.0998, 0.6988], ["La", 0.4428, 0.2434, 0.624], ["O", 0.9173, 0.427, 0.6199], ["O", 0.5363, 0.7033, 0.9649], ["Zr", 0.2038, 0.4076, 0.6658], ["O", 0.5713, 0.8515, 0.8636], ["Zr", 0.37, 0.8637, 0.5143], ["Zr", 0.5587, 0.0491, 0.8283], ["Zr", 0.0462, 0.2404, 0.7509], ["O", 0.7538, 0.3024, 0.4652], ["O", 0.5686, 0.7295, 0.7414], ["O", 0.6843, 0.2626, 0.6151], ["O", 0.3738, 0.4635, 0.6417]]}, "structure_after_r2scan": {"lattice_angstrom": [[10.88, 0.0, 0.0], [0.0, 10.88, 0.0], [0.0, 0.0, 32.271]], "sites_fractional": [["Si", 0.0175, 0.0188, 0.4156], ["Si", 0.2295, 0.2273, 0.4181], ["Si", 0.0309, 0.5144, 0.4214], ["Si", 0.2309, 0.7284, 0.4266], ["Si", 0.5262, 0.0098, 0.4229], ["Si", 0.7152, 0.2385, 0.421], ["Si", 0.5229, 0.5193, 0.4268], ["Si", 0.7407, 0.7262, 0.4196], ["Si", 0.1307, 0.3751, 0.3775], ["Si", 0.3762, 0.1136, 0.3806], ["Si", 0.1295, 0.8693, 0.3807], ["Si", 0.3782, 0.6268, 0.3846], ["Si", 0.615, 0.3782, 0.3791], ["Si", 0.8695, 0.1319, 0.3793], ["Si", 0.6315, 0.8721, 0.3804], ["Si", 0.8808, 0.6173, 0.3791], ["Si", 0.9984, 0.2534, 0.3368], ["Si", 0.2504, 0.9952, 0.3371], ["Si", 0.0001, 0.7496, 0.3375], ["Si", 0.257, 0.5037, 0.3379], ["Si", 0.4948, 0.2471, 0.3375], ["Si", 0.7511, 0.0003, 0.3372], ["Si", 0.4988, 0.75, 0.3388], ["Si", 0.7497, 0.4969, 0.3372], ["Si", 0.125, 0.125, 0.295], ["Si", 0.375, 0.375, 0.295], ["Si", 0.125, 0.625, 0.295], ["Si", 0.375, 0.875, 0.295], ["Si", 0.625, 0.125, 0.295], ["Si", 0.875, 0.375, 0.295], ["Si", 0.625, 0.625, 0.295], ["Si", 0.875, 0.875, 0.295], ["Si", 0.0, 0.0, 0.2528], ["Si", 0.25, 0.25, 0.2528], ["Si", 0.0, 0.5, 0.2528], ["Si", 0.25, 0.75, 0.2528], ["Si", 0.5, 0.0, 0.2528], ["Si", 0.75, 0.25, 0.2528], ["Si", 0.5, 0.5, 0.2528], ["Si", 0.75, 0.75, 0.2528], ["Si", 0.125, 0.375, 0.2107], ["Si", 0.375, 0.125, 0.2107], ["Si", 0.125, 0.875, 0.2107], ["Si", 0.375, 0.625, 0.2107], ["Si", 0.625, 0.375, 0.2107], ["Si", 0.875, 0.125, 0.2107], ["Si", 0.625, 0.875, 0.2107], ["Si", 0.875, 0.625, 0.2107], ["Si", 0.0, 0.25, 0.1686], ["Si", 0.25, 0.0, 0.1686], ["Si", 0.0, 0.75, 0.1686], ["Si", 0.25, 0.5, 0.1686], ["Si", 0.5, 0.25, 0.1686], ["Si", 0.75, 0.0, 0.1686], ["Si", 0.5, 0.75, 0.1686], ["Si", 0.75, 0.5, 0.1686], ["Si", 0.125, 0.125, 0.1264], ["Si", 0.375, 0.375, 0.1264], ["Si", 0.125, 0.625, 0.1264], ["Si", 0.375, 0.875, 0.1264], ["Si", 0.625, 0.125, 0.1264], ["Si", 0.875, 0.375, 0.1264], ["Si", 0.625, 0.625, 0.1264], ["Si", 0.875, 0.875, 0.1264], ["Si", 0.9993, 0.0, 0.083], ["Si", 0.248, 0.2519, 0.0826], ["Si", 0.9947, 0.5035, 0.0821], ["Si", 0.2449, 0.755, 0.0867], ["Si", 0.4992, 0.0043, 0.085], ["Si", 0.75, 0.2495, 0.0847], ["Si", 0.4993, 0.501, 0.085], ["Si", 0.7538, 0.7478, 0.0815], ["Si", 0.1182, 0.3753, 0.0401], ["Si", 0.3816, 0.1329, 0.0409], ["Si", 0.1268, 0.875, 0.0413], ["Si", 0.3669, 0.6272, 0.0472], ["Si", 0.6276, 0.3796, 0.0433], ["Si", 0.8702, 0.1224, 0.041], ["Si", 0.6251, 0.8798, 0.0433], ["Si", 0.8767, 0.6276, 0.0337], ["Si", 0.9732, 0.2654, 0.9988], ["Si", 0.2793, 0.9809, 0.0037], ["Si", 0.0331, 0.7369, 0.9936], ["Si", 0.2301, 0.5231, 0.0031], ["Si", 0.5261, 0.2438, 0.9989], ["Si", 0.7209, 0.0224, 0.9982], ["Si", 0.4789, 0.7665, 0.0077], ["Si", 0.7618, 0.4737, 0.9951], ["O", 0.3092, 0.0465, 0.5182], ["Zr", 0.0539, 0.391, 0.5693], ["O", 0.3589, 0.6383, 0.9123], ["O", 0.1018, 0.2546, 0.533], ["O", 0.0114, 0.1979, 0.9554], ["O", 0.1857, 0.2018, 0.884], ["La", 0.7298, 0.0763, 0.5753], ["O", 0.045, 0.83, 0.8121], ["O", 0.498, 0.0359, 0.8803], ["O", 0.7552, 0.9759, 0.9524], ["La", 0.3634, 0.3315, 0.77], ["La", 0.8669, 0.7796, 0.7758], ["O", 0.3811, 0.8726, 0.9888], ["O", 0.15, 0.5801, 0.6693], ["O", 0.3143, 0.3875, 0.8413], ["La", 0.4062, 0.8521, 0.9078], ["La", 0.4017, 0.2423, 0.886], ["O", 0.487, 0.9622, 0.4689], ["La", 0.9154, 0.5768, 0.6787], ["O", 0.8035, 0.9034, 0.7163], ["Zr", 0.894, 0.8765, 0.5097], ["O", 0.9627, 0.2293, 0.805], ["O", 0.878, 0.3798, 0.8787], ["O", 0.2822, 0.7767, 0.4714], ["O", 0.1431, 0.2971, 0.615], ["O", 0.1259, 0.6236, 0.4366], ["O", 0.4847, 0.7312, 0.5396], ["O", 0.2973, 0.0769, 0.6191], ["O", 0.1626, 0.5339, 0.5632], ["O", 0.4676, 0.9321, 0.7876], ["La", 0.437, 0.1968, 0.4959], ["O", 0.151, 0.3804, 0.7758], ["O", 0.976, 0.4496, 0.4627], ["O", 0.6508, 0.1243, 0.7656], ["O", 0.8655, 0.7009, 0.8751], ["O", 0.719, 0.1582, 0.8473], ["O", 0.4421, 0.1924, 0.8159], ["Zr", 0.4254, 0.912, 0.6199], ["O", 0.2467, 0.8735, 0.7333], ["La", 0.7084, 0.7302, 0.5855], ["La", 0.425, 0.5222, 0.5419], ["O", 0.0542, 0.8825, 0.5407], ["O", 0.2852, 0.2839, 0.4598], ["O", 0.4556, 0.3104, 0.5546], ["La", 0.0888, 0.3704, 0.8478], ["O", 0.2052, 0.1354, 0.7608], ["Zr", 0.1866, 0.7583, 0.6907], ["O", 0.4618, 0.0209, 0.6726], ["O", 0.706, 0.5498, 0.6371], ["O", 0.5067, 0.4657, 0.8877], ["La", 0.5027, 0.6087, 0.6698], ["La", 0.2323, 0.9343, 0.803], ["O", 0.133, 0.6242, 0.9835], ["La", 0.8964, 0.2263, 0.6653], ["Zr", 0.7774, 0.2404, 0.7906], ["Zr", 0.1088, 0.0656, 0.914], ["O", 0.8966, 0.0745, 0.5317], ["O", 0.8583, 0.2613, 0.733], ["La", 0.2412, 0.0627, 0.6917], ["O", 0.641, 0.6169, 0.436], ["La", 0.8161, 0.2077, 0.9121], ["O", 0.3555, 0.7636, 0.8372], ["O", 0.7073, 0.6558, 0.8097], ["La", 0.0733, 0.7423, 0.8803], ["Zr", 0.9327, 0.9083, 0.6722], ["O", 0.5217, 0.0265, 0.5817], ["La", 0.7297, 0.5338, 0.8698], ["Zr", 0.3544, 0.5686, 0.8541], ["Zr", 0.6386, 0.5427, 0.7632], ["Zr", 0.7505, 0.4223, 0.5942], ["La", 0.1569, 0.0604, 0.5661], ["O", 0.0063, 0.8037, 0.9502], ["O", 0.0041, 0.7564, 0.7121], ["O", 0.3144, 0.4606, 0.9678], ["O", 0.2927, 0.8586, 0.5726], ["O", 0.8733, 0.3824, 0.5432], ["O", 0.1145, 0.1309, 0.4315], ["O", 0.6138, 0.1312, 0.4361], ["O", 0.4859, 0.47, 0.4727], ["O", 0.1987, 0.9293, 0.882], ["O", 0.6857, 0.5035, 0.9525], ["La", 0.5924, 0.9363, 0.722], ["O", 0.9388, 0.043, 0.8915], ["O", 0.9527, 0.9787, 0.4585], ["O", 0.9005, 0.7557, 0.6316], ["O", 0.0593, 0.3485, 0.6951], ["O", 0.4809, 0.5745, 0.8061], ["O", 0.5092, 0.4678, 0.7252], ["O", 0.8941, 0.69, 0.5395], ["O", 0.7992, 0.5849, 0.735], ["O", 0.6301, 0.14, 0.9863], ["O", 0.862, 0.3621, 0.9821], ["O", 0.3159, 0.2778, 0.6899], ["Zr", 0.4792, 0.5216, 0.9453], ["O", 0.8085, 0.7599, 0.4631], ["La", 0.7684, 0.8814, 0.8872], ["O", 0.4949, 0.3096, 0.9547], ["Zr", 0.5404, 0.7651, 0.8117], ["O", 0.8516, 0.0324, 0.6328], ["O", 0.2375, 0.0352, 0.9594], ["O", 0.12, 0.8801, 0.65], ["O", 0.6566, 0.5262, 0.5521], ["O", 0.6989, 0.4015, 0.8007], ["La", 0.0856, 0.7288, 0.5842], ["La", 0.7983, 0.5376, 0.4938], ["La", 0.9521, 0.2201, 0.4846], ["O", 0.5779, 0.8086, 0.6356], ["O", 0.7392, 0.8915, 0.5418], ["O", 0.6941, 0.9013, 0.8141], ["O", 0.3477, 0.7602, 0.6579], ["O", 0.1635, 0.5703, 0.8559], ["O", 0.0199, 0.0775, 0.6962], ["La", 0.4506, 0.2324, 0.623], ["O", 0.9236, 0.4231, 0.6204], ["O", 0.5292, 0.6983, 0.9664], ["Zr", 0.2128, 0.4022, 0.6598], ["O", 0.5818, 0.7677, 0.8752], ["Zr", 0.3808, 0.8669, 0.5147], ["Zr", 0.5714, 0.0602, 0.8212], ["Zr", 0.0547, 0.2457, 0.7507], ["O", 0.7564, 0.3027, 0.4643], ["O", 0.572, 0.7269, 0.7435], ["O", 0.6875, 0.2654, 0.6169], ["O", 0.3842, 0.4571, 0.6308]]}, "definitions": "The barrier for holes is the channel's valence edge less the insulator's, and that for electrons is the insulator's conduction edge less the channel's. By our own rule, the glass's valence edge passes over one filled level for every 20 anions, which in oxides usually puts it 0.2 to 0.7 eV under the highest, and with nitrogen can put it further. Its conduction edge passes over up to as many empty levels that are spread over fewer than ten atoms.", "run_times": ["r²SCAN and HSE06 on the channel's crystal in our DFT code (8 atoms): 26 s on 16 vCPUs (Intel Xeon).", "melt, quench and vibrations of the glass with PET-MAD, 6 runs (100 atoms): 2,197 to 2,716 s each on 4 vCPUs (AMD EPYC).", "r²SCAN relaxation of the glass in our DFT code, 6 runs (100 atoms): 167 to 1,066 s each on 16 vCPUs (AMD EPYC, Intel Xeon).", "levels of the glass in our DFT code, once with HSE06 and twice with dielectric-dependent PBE0, 6 runs (100 atoms): 274 to 711 s each on 16 vCPUs (AMD EPYC, Intel Xeon).", "melt and quench of the insulator on the channel with PET-MAD, 10 runs (212 atoms): 546 to 983 s each on 16 vCPUs (AMD EPYC, Intel Xeon).", "r²SCAN relaxation of the stack in our DFT code, 10 runs (212 atoms): 111 to 246 s each on 16 vCPUs (AMD EPYC, Intel Xeon)."]}